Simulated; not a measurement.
{"formula": "Bi2MnSe4", "space_group": "C2/m", "property": "relaxed structure and formation energy", "method": {"name": "r²SCAN+rVV10", "program": "dft"}, "notes": ["A learned potential took the relaxation's first steps, and DFT finished it. No distortion of lower symmetry was looked for, except any that an order of spins or orbitals brings, so the crystal may be unstable against one.", "The values with spin–orbit coupling rest on a further run, with no atom moved and the spins started along c. All the others leave it out. In our tests on four compounds of Pb, formation energies lay 0.12 eV per atom below measured enthalpies on average without the coupling, and 0.03 below with it.", "The hull is built from a list of measured and predicted phases of these elements, in the same method. Most of those were relaxed by a learned potential and then loosely by DFT, which in a few left the potential's cell as it was.", "In our tests the cohesive energies of 22 transition metals missed by 0.4 eV per atom on average, and a compound carries its elements' errors in proportion.", "Without spin–orbit coupling, which lowers free atoms of Tl, Pb, Bi and Po, the cohesive energy is too high.", "A label such as Se1 counts that element's sites, in the structure's order.", "A crystal with this formula and space group has been made, but this one began from another, predicted structure, and needn't have the same arrangement of atoms.", "Its gap is called direct or indirect in the zone of the magnetic cell, which is twice as large as the crystal's primitive cell and folds its bands.", "Without spin–orbit coupling, the gap in r²SCAN+rVV10 of a compound of Pb, Bi or Po can be far wider than the real one, as it is in PbTe and Bi₂Te₃.", "With spin–orbit coupling a gap in r²SCAN+rVV10 is usually too narrow, so it needn't be nearer the real one than the gap without.", "r²SCAN+rVV10 can choose the wrong magnetic order, or give one to a crystal that really has none."], "structure": {"cell": {"a": 14.559, "b": 4.043, "c": 7.15, "beta": 117.18}, "sites": [["Bi", "4i", 0.2725, 0, 0.283], ["Mn", "2a", 0, 0, 0], ["Se", "4i", 0.1102, 0, 0.4292], ["Se", "4i", 0.3823, 0, 0.0256]], "relaxed_in": "r²SCAN+rVV10", "before_relaxation": {"source": "a calculated one from the Alexandria database", "space_group": "C2/m", "cell": {"a": 14.717, "b": 4.081, "c": 7.272, "beta": 117.74}, "sites": [["Bi", "4i", 0.27, 0, 0.2814], ["Mn", "2a", 0, 0, 0], ["Se", "4i", 0.1119, 0, 0.4249], ["Se", "4i", 0.3833, 0, 0.0257]]}}, "values": {"formation_energy_eV_per_atom": -0.531, "energy_above_hull_meV_per_atom": 48, "cohesive_energy_eV_per_atom": 3.3, "band_gap_eV": 1.0, "gap_is_direct": false, "least_direct_gap_eV": 1.17, "density_g_per_cm3": 7.0, "volume_Å3_per_atom": 26.74, "magnetic_order": "antiferromagnetic", "kind_of_order_is_decided_in_this_method": true, "net_moment_μB_per_formula_unit": 0.0, "formation_energy_with_spin_orbit_eV_per_atom": -0.455, "band_gap_with_spin_orbit_eV": 0.47, "dimensions_of_bonding": 3, "is_polar": false, "nearest_neighbours_Å": {"Mn–Se": 2.71, "Bi–Se": 2.83}, "neighbours": {"Bi": "6 Se at 2.83 to 3.08 Å [BiSe₆ octahedron, angles 79 to 98°]", "Mn": "6 Se (4 at 2.71 and 2 at 2.74 Å) [MnSe₆ octahedron, angles 84 to 96°]", "Se1": "1 Mn at 2.74 Å and 3 Bi (2 at 2.83 and 1 at 2.99 Å)", "Se2": "2 Mn at 2.71 Å and 3 Bi (1 at 2.94 and 2 at 3.08 Å)"}, "shortest_distances_of_other_pairs_Å": {"Bi–Mn": 3.54, "Bi–Bi": 4.0}, "lowest_mixture_of_other_formulas": [{"formula": "Bi2Se3", "space_group": "R-3m", "share_of_atoms": 0.714, "formation_energy_eV_per_atom": -0.439, "structure_is_from": "the Materials Project"}, {"formula": "MnSe", "space_group": "P6_3/mmc", "share_of_atoms": 0.286, "formation_energy_eV_per_atom": -0.93, "structure_is_from": "the Materials Project"}], "energy_above_that_mixture_meV_per_atom": 48}, "notes_on_the_results": {"notes": ["Through its 6 Se, Bi shares a face with 1 Mn, edges with 6 Bi, and corners with 6 Mn. Through its 6 Se, Mn shares faces with 2 Bi, edges with 2 Mn, and corners with 12 Bi.", "The formation energy is relative to rhombohedral Bi, antiferromagnetic δ-Mn (lower in r²SCAN+rVV10 than its usual form) and trigonal Se.", "Another structure of this formula, one from the Materials Project in space group C2/m too but with its atoms arranged differently, lies 47 meV per atom below the crystal. That structure has a formation energy of −0.578 eV per atom and 26.4 Å³ per atom, and is listed with 14 atoms in its primitive cell. On its own mesh of k-points, that structure's gap is 1.1 eV in r²SCAN+rVV10 (a full calculation may find another magnetic order, and a gap that differs by about 1 eV)."], "on_the_method": {"known_error": "On compounds with a large volume per atom in our tests, it missed measured formation enthalpies by 0.06 eV per atom and volumes by 1.7% on average. Its competing phases and elements may have used any of our builds. Put on one zero, their energies agreed within 0.13 meV per atom in nine of ten, but about one magnetic run in fifty ended in another state."}}, "run_times": {"relaxation_and_ground_state": ["The learned potential PET-OMat, first guess at the structure, which DFT may not use (7 atoms): 11 s on 4 vCPUs (AMD EPYC).", "r²SCAN+rVV10 single point, 7 runs (spin-polarised): from 11 s (7 atoms, 60 k-points, light settings) to 15 s (14 atoms, 30 k-points, light settings) on 4 vCPUs (AMD EPYC), summing to 91 s.", "r²SCAN+rVV10 single point, 8 runs (spin-polarised): from 5 s (14 atoms, 36 k-points, light settings) to 14 s (14 atoms, 120 k-points) on 16 vCPUs (AMD EPYC), summing to 71 s.", "r²SCAN+rVV10 relaxation (7 atoms, 96 k-points, spin-polarised, 7 steps): 14 s on 16 vCPUs (AMD EPYC).", "r²SCAN+rVV10 single point with band energies, 6 runs (14 atoms, spin-polarised): from 11 s (18 k-points, bands at 12 k-points) to 35 s (120 k-points, bands at 84 k-points) on 16 vCPUs (AMD EPYC), summing to 2.1 min.", "r²SCAN+rVV10+SOC single point with band energies, 2 runs (14 atoms, 18 k-points): 24 s (bands at 12 k-points) and 33 s (with a search for the band edges over many further k-points) on 16 vCPUs (AMD EPYC).", "Together these used 79 vCPU-minutes."]}}